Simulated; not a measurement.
{"formula": "NiAsS", "space_group": "P2_13", "property": "band gap", "method": {"name": "HSE06, without phonons or spin–orbit coupling", "program": "dft"}, "notes": ["HSE06 exaggerates a metal's splitting of the spins, and can make a half-metal of one that really has no such gap, or no moments.", "The calculation keeps the crystal's symmetry, so it could miss a gap that needs orbitals or charges to order, or atoms to pair."], "caution": "Some of these results are doubtful; see the notes after them.", "structure": {"cell": {"a": 5.676}, "sites": [["Ni", "4a", 0.2552, 0.2552, 0.2552], ["As", "4a", 0.6311, 0.6311, 0.6311], ["S", "4a", 0.8649, 0.8649, 0.8649]], "relaxed_in": "r²SCAN", "starting_structure": "a measured one from the Crystallography Open Database"}, "values": {"band_gap_eV": 0.0, "gap_of_one_spin_eV": 2.21, "sizes_of_the_largest_moments_within_atomic_spheres_μB": {"Ni": 1.05}}, "ground_state": {"method": "r²SCAN", "program": "dft", "energy_above_hull_meV_per_atom": 0, "band_gap_eV": 0.0, "magnetic_order": "ferromagnetic", "kind_of_order_is_decided_in_this_method": false}, "notes_on_the_results": {"notes": ["It is a half-metal in HSE06: the minority spin has a gap of 2.21 eV, with the Fermi level about 1.9 eV above the gap's lower edge.", "The moments change markedly in HSE06: one on Ni is 1.05 μB, against 0.17 μB in r²SCAN.", "In r²SCAN it isn't a half-metal.", "HSE06's run for the gap ends with other moments than the ground state's: the net moment per formula unit goes from 0.18 to 1.00 μB.", "The remaining notes are on the crystal's structure and ground state.", "The magnetic order is undecided, since the lowest states are too close to rank with confidence. DFT often gives a metal weak moments that the real one lacks, so this one's may not be real."], "on_the_method": {"known_error": "In our tests HSE06 and r²SCAN disagreed on which magnets are half-metals, as on Co₂MnSi and Co₂FeSi, and we have no test of one spin's gap against measurement."}}, "run_times": {"this_property": ["HSE06 single point with band energies, 2 runs (12 atoms, 5×5×5 k-mesh, bands at 4 k-points, spin-polarised): 2.8 to 8.0 min each on 16 vCPUs (AMD EPYC).", "PBEsol+U single point, 6 runs (12 atoms, 3×3×3 k-mesh, spin-polarised): 4 to 35 s each on 4 vCPUs, summing to 2.3 min.", "PBEsol+U search for the lowest filling of the orbitals (12 atoms, 3×3×3 k-mesh, spin-polarised, light settings): 6 s on 4 vCPUs (AMD EPYC).", "Together these used 3.1 vCPU-hours."]}}